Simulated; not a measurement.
{"series": "A molecule breaks one of a surface atom's bonds (the etchant: H₂O; the proton's relay: none; the surface: Si₀.₅Ge₀.₅(100)-(2×1), with one H on each dimer atom; the site: 2; the atom's end groups at first: (OH); the kind of bond: one to the solid; the earlier steps' gas: H₂O)", "what_changes": "the number of earlier steps on that atom, and where an atom has unlike bonds the one that breaks", "about": "These values are gathered from the members' own records, and the series may have further members that aren't given here. A pair of members is compared in the methods that have both. The methods disagree on it if two put it in opposite orders, each by more than any stated margin, and it's otherwise too close to tell if one is within that margin. Signs are counted likewise. A percentage is null where the mean size is within the margin. Agreement between methods doesn't show that they're right.", "quantities": [{"quantity": "the barrier from the lowest earlier minimum on the surface to the saddle, in eV", "methods_and_checks": ["Plane-wave PAW DFT on slabs in VASP 6.6.1, with no zero-point terms. A learned potential proposed the structures, r²SCAN+rVV10 converged them, and any other method is a single point on those. Where 17 saddles from the same search were set against experiments, mostly for small molecules on silicon and metals, r²SCAN+rVV10's energy from the gas was off by 0.38 eV on average (70% of their mean size), and too low in 16. Against seven measured activation energies of eliminations from silanes, halodisilanes and germanes in the gas, r²SCAN+rVV10 with zero-point terms was off by 0.18 eV on average (8%), and missed our mark on the changes between like reactions (0.28 eV off, or about 100% of their mean size). On those molecules ωB97M-V (7%) and CCSD(T) (5%) met our marks. The highest step of one atom's removal didn't predict the measured activation energies of eight whole etches of Si and SiO₂, and missed our mark. Three of those, all by halogens or their atoms, had a stage for which no path to a stable product was found, and the other five were off by 0.8 eV on average (about 80%). These checks, and any counts of repeated searches, are from calculations in our DFT code, another code. The quickest 26 of 28 steps that were searched afresh in both codes had the same sort of outcome, though in one a search found only a part of the path. Their r²SCAN+rVV10 barriers and other energies differed by a mean 0.018 eV (under 2%), and by at most 0.05 eV but for two reaction energies (0.13 and 0.28 eV), whose searches probably found different products. The other 2 weren't compared. RPBE has no dispersion term, so can put a state that dispersion binds, as it does a large adsorbed molecule, far too high. The methods' agreement is therefore also counted without it. A value “on a cluster” is a hybrid's on the slab, corrected to the named method on a cluster that is cut from it, and so isn't independent of that hybrid's."], "members": [{"member": "0, (*Ge)(*GeH)(*Si)Si(OH), bond to *Ge (a back bond)", "note": "Its own record lists a doubt.", "r²SCAN+rVV10": 1.47, "HSE06-D3(BJ)": 1.57, "rev-vdW-DF2": 1.43, "RPBE": 1.61, "ωB97M-V on a cluster": 1.55}, {"member": "0, (*Ge)(*GeH)(*Si)Si(OH), bond to *GeH (a dimer bond)", "note": "Its own record lists a doubt.", "r²SCAN+rVV10": 1.23, "HSE06-D3(BJ)": 1.28, "rev-vdW-DF2": 1.16, "RPBE": 1.41, "ωB97M-V on a cluster": 1.25}, {"member": "0, (*Ge)(*GeH)(*Si)Si(OH), bond to *Si (a back bond)", "note": "Its own record lists a doubt.", "r²SCAN+rVV10": 1.58, "HSE06-D3(BJ)": 1.61, "rev-vdW-DF2": 1.54, "RPBE": 1.7, "ωB97M-V on a cluster": 1.62}, {"member": "1, (*Ge)(*Si)Si(OH)₂, bond to *Ge (a back bond)", "note": "Its own record lists a doubt.", "r²SCAN+rVV10": 1.11, "HSE06-D3(BJ)": 1.15, "rev-vdW-DF2": 1.07, "RPBE": 1.31, "ωB97M-V on a cluster": 1.14}, {"member": "1, (*Ge)(*Si)Si(OH)₂, bond to *Si (a back bond)", "note": "Its own record lists a doubt.", "r²SCAN+rVV10": 1.31, "CCSD(T) on a cluster": 1.41, "HSE06-D3(BJ)": 1.3, "rev-vdW-DF2": 1.28, "RPBE": 1.46, "ωB97M-V on a cluster": 1.31}, {"member": "2, (*Si)Si(OH)₃, bond to *Si (a back bond)", "note": "Its own record lists a doubt. Earlier steps left its group in a pit, and the value includes the relief of any strain there.", "r²SCAN+rVV10": 1.49, "CCSD(T) on a cluster": 1.57, "HSE06-D3(BJ)": 1.5, "rev-vdW-DF2": 1.4, "RPBE": 1.41, "ωB97M-V on a cluster": 1.47}], "agreement": {"margin": 0.03, "all methods but RPBE and ωB97M-V on a cluster and CCSD(T) on a cluster": {"on_each_member's_sign": {"agree": 6, "disagree": 0}, "on_each_pair's_order": {"agree": 13, "disagree": 0, "too_close_to_tell": 2}}, "all methods": {"on_each_member's_sign": {"agree": 6, "disagree": 0}, "on_each_pair's_order": {"agree": 11, "disagree": 1, "too_close_to_tell": 3}}, "HSE06-D3(BJ) against r²SCAN+rVV10": {"on_each_member's_sign": {"agree": 6, "disagree": 0}, "on_each_pair's_order": {"agree": 13, "disagree": 0, "too_close_to_tell": 2}, "mean_difference": 0.0367, "mean_absolute_difference_as_percent_of_the_mean_size": 2.9, "mean_absolute_difference_in_changes_between_members_as_percent_of_their_mean_size": 20.7}, "rev-vdW-DF2 against r²SCAN+rVV10": {"on_each_member's_sign": {"agree": 6, "disagree": 0}, "on_each_pair's_order": {"agree": 14, "disagree": 0, "too_close_to_tell": 1}, "mean_difference": -0.0517, "mean_absolute_difference_as_percent_of_the_mean_size": 3.8, "mean_absolute_difference_in_changes_between_members_as_percent_of_their_mean_size": 11.9}, "RPBE against r²SCAN+rVV10": {"on_each_member's_sign": {"agree": 6, "disagree": 0}, "on_each_pair's_order": {"agree": 12, "disagree": 1, "too_close_to_tell": 2}, "mean_difference": 0.118, "mean_absolute_difference_as_percent_of_the_mean_size": 10.6, "mean_absolute_difference_in_changes_between_members_as_percent_of_their_mean_size": 48.3}, "ωB97M-V on a cluster against r²SCAN+rVV10": {"on_each_member's_sign": {"agree": 6, "disagree": 0}, "on_each_pair's_order": {"agree": 14, "disagree": 0, "too_close_to_tell": 1}, "mean_difference": 0.025, "mean_absolute_difference_as_percent_of_the_mean_size": 2.3, "mean_absolute_difference_in_changes_between_members_as_percent_of_their_mean_size": 19.1}, "CCSD(T) on a cluster against r²SCAN+rVV10": {"on_each_member's_sign": {"agree": 2, "disagree": 0}, "on_each_pair's_order": {"agree": 1, "disagree": 0}, "mean_difference": 0.09, "mean_absolute_difference_as_percent_of_the_mean_size": 6.4, "mean_absolute_difference_in_changes_between_members_as_percent_of_their_mean_size": 11.1}}}, {"quantity": "the largest rise on the whole way from the reactants to the products, any desorption included, in eV", "methods_and_checks": ["Plane-wave PAW DFT on slabs in VASP 6.6.1, with no zero-point terms. A learned potential proposed the structures, r²SCAN+rVV10 converged them, and any other method is a single point on those. Where 17 saddles from the same search were set against experiments, mostly for small molecules on silicon and metals, r²SCAN+rVV10's energy from the gas was off by 0.38 eV on average (70% of their mean size), and too low in 16. Against seven measured activation energies of eliminations from silanes, halodisilanes and germanes in the gas, r²SCAN+rVV10 with zero-point terms was off by 0.18 eV on average (8%), and missed our mark on the changes between like reactions (0.28 eV off, or about 100% of their mean size). On those molecules ωB97M-V (7%) and CCSD(T) (5%) met our marks. The highest step of one atom's removal didn't predict the measured activation energies of eight whole etches of Si and SiO₂, and missed our mark. Three of those, all by halogens or their atoms, had a stage for which no path to a stable product was found, and the other five were off by 0.8 eV on average (about 80%). These checks, and any counts of repeated searches, are from calculations in our DFT code, another code. The quickest 26 of 28 steps that were searched afresh in both codes had the same sort of outcome, though in one a search found only a part of the path. Their r²SCAN+rVV10 barriers and other energies differed by a mean 0.018 eV (under 2%), and by at most 0.05 eV but for two reaction energies (0.13 and 0.28 eV), whose searches probably found different products. The other 2 weren't compared. RPBE has no dispersion term, so can put a state that dispersion binds, as it does a large adsorbed molecule, far too high. The methods' agreement is therefore also counted without it. A value “on a cluster” is a hybrid's on the slab, corrected to the named method on a cluster that is cut from it, and so isn't independent of that hybrid's."], "members": [{"member": "0, (*Ge)(*GeH)(*Si)Si(OH), bond to *Ge (a back bond)", "note": "Its own record lists a doubt.", "r²SCAN+rVV10": 1.47, "HSE06-D3(BJ)": 1.57, "rev-vdW-DF2": 1.43, "RPBE": 1.61, "ωB97M-V on a cluster": 1.55}, {"member": "0, (*Ge)(*GeH)(*Si)Si(OH), bond to *GeH (a dimer bond)", "note": "Its own record lists a doubt.", "r²SCAN+rVV10": 1.23, "HSE06-D3(BJ)": 1.28, "rev-vdW-DF2": 1.16, "RPBE": 1.41, "ωB97M-V on a cluster": 1.25}, {"member": "0, (*Ge)(*GeH)(*Si)Si(OH), bond to *Si (a back bond)", "note": "Its own record lists a doubt.", "r²SCAN+rVV10": 1.58, "HSE06-D3(BJ)": 1.61, "rev-vdW-DF2": 1.54, "RPBE": 1.7, "ωB97M-V on a cluster": 1.62}, {"member": "1, (*Ge)(*Si)Si(OH)₂, bond to *Ge (a back bond)", "note": "Its own record lists a doubt.", "r²SCAN+rVV10": 1.11, "HSE06-D3(BJ)": 1.15, "rev-vdW-DF2": 1.07, "RPBE": 1.31, "ωB97M-V on a cluster": 1.14}, {"member": "1, (*Ge)(*Si)Si(OH)₂, bond to *Si (a back bond)", "note": "Its own record lists a doubt.", "r²SCAN+rVV10": 1.31, "CCSD(T) on a cluster": 1.41, "HSE06-D3(BJ)": 1.3, "rev-vdW-DF2": 1.28, "RPBE": 1.46, "ωB97M-V on a cluster": 1.31}, {"member": "2, (*Si)Si(OH)₃, bond to *Si (a back bond)", "note": "Its own record lists a doubt. Earlier steps left its group in a pit, and the value includes the relief of any strain there.", "r²SCAN+rVV10": 1.49, "CCSD(T) on a cluster": 1.57, "HSE06-D3(BJ)": 1.5, "rev-vdW-DF2": 1.4, "RPBE": 1.41, "ωB97M-V on a cluster": 1.47}], "agreement": {"margin": 0.03, "all methods but RPBE and ωB97M-V on a cluster and CCSD(T) on a cluster": {"on_each_member's_sign": {"agree": 6, "disagree": 0}, "on_each_pair's_order": {"agree": 13, "disagree": 0, "too_close_to_tell": 2}}, "all methods": {"on_each_member's_sign": {"agree": 6, "disagree": 0}, "on_each_pair's_order": {"agree": 11, "disagree": 1, "too_close_to_tell": 3}}, "HSE06-D3(BJ) against r²SCAN+rVV10": {"on_each_member's_sign": {"agree": 6, "disagree": 0}, "on_each_pair's_order": {"agree": 13, "disagree": 0, "too_close_to_tell": 2}, "mean_difference": 0.0367, "mean_absolute_difference_as_percent_of_the_mean_size": 2.9, "mean_absolute_difference_in_changes_between_members_as_percent_of_their_mean_size": 20.7}, "rev-vdW-DF2 against r²SCAN+rVV10": {"on_each_member's_sign": {"agree": 6, "disagree": 0}, "on_each_pair's_order": {"agree": 14, "disagree": 0, "too_close_to_tell": 1}, "mean_difference": -0.0517, "mean_absolute_difference_as_percent_of_the_mean_size": 3.8, "mean_absolute_difference_in_changes_between_members_as_percent_of_their_mean_size": 11.9}, "RPBE against r²SCAN+rVV10": {"on_each_member's_sign": {"agree": 6, "disagree": 0}, "on_each_pair's_order": {"agree": 12, "disagree": 1, "too_close_to_tell": 2}, "mean_difference": 0.118, "mean_absolute_difference_as_percent_of_the_mean_size": 10.6, "mean_absolute_difference_in_changes_between_members_as_percent_of_their_mean_size": 48.3}, "ωB97M-V on a cluster against r²SCAN+rVV10": {"on_each_member's_sign": {"agree": 6, "disagree": 0}, "on_each_pair's_order": {"agree": 14, "disagree": 0, "too_close_to_tell": 1}, "mean_difference": 0.025, "mean_absolute_difference_as_percent_of_the_mean_size": 2.3, "mean_absolute_difference_in_changes_between_members_as_percent_of_their_mean_size": 19.1}, "CCSD(T) on a cluster against r²SCAN+rVV10": {"on_each_member's_sign": {"agree": 2, "disagree": 0}, "on_each_pair's_order": {"agree": 1, "disagree": 0}, "mean_difference": 0.09, "mean_absolute_difference_as_percent_of_the_mean_size": 6.4, "mean_absolute_difference_in_changes_between_members_as_percent_of_their_mean_size": 11.1}}}, {"quantity": "the saddle's energy from the gas, in eV", "methods_and_checks": ["Plane-wave PAW DFT on slabs in VASP 6.6.1, with no zero-point terms. A learned potential proposed the structures, r²SCAN+rVV10 converged them, and any other method is a single point on those. Where 17 saddles from the same search were set against experiments, mostly for small molecules on silicon and metals, r²SCAN+rVV10's energy from the gas was off by 0.38 eV on average (70% of their mean size), and too low in 16. Against seven measured activation energies of eliminations from silanes, halodisilanes and germanes in the gas, r²SCAN+rVV10 with zero-point terms was off by 0.18 eV on average (8%), and missed our mark on the changes between like reactions (0.28 eV off, or about 100% of their mean size). On those molecules ωB97M-V (7%) and CCSD(T) (5%) met our marks. The highest step of one atom's removal didn't predict the measured activation energies of eight whole etches of Si and SiO₂, and missed our mark. Three of those, all by halogens or their atoms, had a stage for which no path to a stable product was found, and the other five were off by 0.8 eV on average (about 80%). These checks, and any counts of repeated searches, are from calculations in our DFT code, another code. The quickest 26 of 28 steps that were searched afresh in both codes had the same sort of outcome, though in one a search found only a part of the path. Their r²SCAN+rVV10 barriers and other energies differed by a mean 0.018 eV (under 2%), and by at most 0.05 eV but for two reaction energies (0.13 and 0.28 eV), whose searches probably found different products. The other 2 weren't compared. RPBE has no dispersion term, so can put a state that dispersion binds, as it does a large adsorbed molecule, far too high. The methods' agreement is therefore also counted without it. A value “on a cluster” is a hybrid's on the slab, corrected to the named method on a cluster that is cut from it, and so isn't independent of that hybrid's."], "members": [{"member": "0, (*Ge)(*GeH)(*Si)Si(OH), bond to *Ge (a back bond)", "note": "Its own record lists a doubt.", "r²SCAN+rVV10": 0.95, "HSE06-D3(BJ)": 1.07, "rev-vdW-DF2": 0.95, "RPBE": 1.46, "ωB97M-V on a cluster": 1.08}, {"member": "0, (*Ge)(*GeH)(*Si)Si(OH), bond to *GeH (a dimer bond)", "note": "Its own record lists a doubt.", "r²SCAN+rVV10": 0.7, "HSE06-D3(BJ)": 0.79, "rev-vdW-DF2": 0.68, "RPBE": 1.26, "ωB97M-V on a cluster": 0.78}, {"member": "0, (*Ge)(*GeH)(*Si)Si(OH), bond to *Si (a back bond)", "note": "Its own record lists a doubt.", "r²SCAN+rVV10": 1.06, "HSE06-D3(BJ)": 1.12, "rev-vdW-DF2": 1.05, "RPBE": 1.54, "ωB97M-V on a cluster": 1.16}, {"member": "1, (*Ge)(*Si)Si(OH)₂, bond to *Ge (a back bond)", "note": "Its own record lists a doubt.", "r²SCAN+rVV10": 0.6, "HSE06-D3(BJ)": 0.69, "rev-vdW-DF2": 0.6, "RPBE": 1.11, "ωB97M-V on a cluster": 0.68}, {"member": "1, (*Ge)(*Si)Si(OH)₂, bond to *Si (a back bond)", "note": "Its own record lists a doubt.", "r²SCAN+rVV10": 0.8, "CCSD(T) on a cluster": 0.99, "HSE06-D3(BJ)": 0.84, "rev-vdW-DF2": 0.81, "RPBE": 1.27, "ωB97M-V on a cluster": 0.86}, {"member": "2, (*Si)Si(OH)₃, bond to *Si (a back bond)", "note": "Its own record lists a doubt. Earlier steps left its group in a pit, and the value includes the relief of any strain there.", "r²SCAN+rVV10": 1.0, "CCSD(T) on a cluster": 1.16, "HSE06-D3(BJ)": 1.07, "rev-vdW-DF2": 0.96, "RPBE": 1.25, "ωB97M-V on a cluster": 1.05}], "agreement": {"margin": 0.03, "all methods but RPBE and ωB97M-V on a cluster and CCSD(T) on a cluster": {"on_each_member's_sign": {"agree": 6, "disagree": 0}, "on_each_pair's_order": {"agree": 14, "disagree": 0, "too_close_to_tell": 1}}, "all methods": {"on_each_member's_sign": {"agree": 6, "disagree": 0}, "on_each_pair's_order": {"agree": 11, "disagree": 1, "too_close_to_tell": 3}}, "HSE06-D3(BJ) against r²SCAN+rVV10": {"on_each_member's_sign": {"agree": 6, "disagree": 0}, "on_each_pair's_order": {"agree": 14, "disagree": 0, "too_close_to_tell": 1}, "mean_difference": 0.0783, "mean_absolute_difference_as_percent_of_the_mean_size": 9.2, "mean_absolute_difference_in_changes_between_members_as_percent_of_their_mean_size": 15.2}, "rev-vdW-DF2 against r²SCAN+rVV10": {"on_each_member's_sign": {"agree": 6, "disagree": 0}, "on_each_pair's_order": {"agree": 14, "disagree": 0, "too_close_to_tell": 1}, "mean_difference": -0.01, "mean_absolute_difference_as_percent_of_the_mean_size": 1.6, "mean_absolute_difference_in_changes_between_members_as_percent_of_their_mean_size": 9.6}, "RPBE against r²SCAN+rVV10": {"on_each_member's_sign": {"agree": 6, "disagree": 0}, "on_each_pair's_order": {"agree": 11, "disagree": 1, "too_close_to_tell": 3}, "mean_difference": 0.463, "mean_absolute_difference_as_percent_of_the_mean_size": 54.4, "mean_absolute_difference_in_changes_between_members_as_percent_of_their_mean_size": 50.7}, "ωB97M-V on a cluster against r²SCAN+rVV10": {"on_each_member's_sign": {"agree": 6, "disagree": 0}, "on_each_pair's_order": {"agree": 14, "disagree": 0, "too_close_to_tell": 1}, "mean_difference": 0.0833, "mean_absolute_difference_as_percent_of_the_mean_size": 9.8, "mean_absolute_difference_in_changes_between_members_as_percent_of_their_mean_size": 15.5}, "CCSD(T) on a cluster against r²SCAN+rVV10": {"on_each_member's_sign": {"agree": 2, "disagree": 0}, "on_each_pair's_order": {"agree": 1, "disagree": 0}, "mean_difference": 0.175, "mean_absolute_difference_as_percent_of_the_mean_size": 19.4, "mean_absolute_difference_in_changes_between_members_as_percent_of_their_mean_size": 15.0}}}, {"quantity": "the adsorption energy, in eV", "methods_and_checks": ["Plane-wave PAW DFT on slabs in VASP 6.6.1, with no zero-point terms. A learned potential proposed the structures, r²SCAN+rVV10 converged them, and any other method is a single point on those. Where 17 saddles from the same search were set against experiments, mostly for small molecules on silicon and metals, r²SCAN+rVV10's energy from the gas was off by 0.38 eV on average (70% of their mean size), and too low in 16. Against seven measured activation energies of eliminations from silanes, halodisilanes and germanes in the gas, r²SCAN+rVV10 with zero-point terms was off by 0.18 eV on average (8%), and missed our mark on the changes between like reactions (0.28 eV off, or about 100% of their mean size). On those molecules ωB97M-V (7%) and CCSD(T) (5%) met our marks. The highest step of one atom's removal didn't predict the measured activation energies of eight whole etches of Si and SiO₂, and missed our mark. Three of those, all by halogens or their atoms, had a stage for which no path to a stable product was found, and the other five were off by 0.8 eV on average (about 80%). These checks, and any counts of repeated searches, are from calculations in our DFT code, another code. The quickest 26 of 28 steps that were searched afresh in both codes had the same sort of outcome, though in one a search found only a part of the path. Their r²SCAN+rVV10 barriers and other energies differed by a mean 0.018 eV (under 2%), and by at most 0.05 eV but for two reaction energies (0.13 and 0.28 eV), whose searches probably found different products. The other 2 weren't compared. RPBE has no dispersion term, so can put a state that dispersion binds, as it does a large adsorbed molecule, far too high. The methods' agreement is therefore also counted without it. A value “on a cluster” is a hybrid's on the slab, corrected to the named method on a cluster that is cut from it, and so isn't independent of that hybrid's."], "members": [{"member": "0, (*Ge)(*GeH)(*Si)Si(OH), bond to *Ge (a back bond)", "note": "Its own record lists a doubt.", "r²SCAN+rVV10": -0.53, "HSE06-D3(BJ)": -0.49, "rev-vdW-DF2": -0.48, "RPBE": -0.15, "ωB97M-V on a cluster": -0.47}, {"member": "0, (*Ge)(*GeH)(*Si)Si(OH), bond to *GeH (a dimer bond)", "note": "Its own record lists a doubt.", "r²SCAN+rVV10": -0.53, "HSE06-D3(BJ)": -0.5, "rev-vdW-DF2": -0.48, "RPBE": -0.15, "ωB97M-V on a cluster": -0.47}, {"member": "0, (*Ge)(*GeH)(*Si)Si(OH), bond to *Si (a back bond)", "note": "Its own record lists a doubt.", "r²SCAN+rVV10": -0.53, "HSE06-D3(BJ)": -0.49, "rev-vdW-DF2": -0.49, "RPBE": -0.16, "ωB97M-V on a cluster": -0.47}, {"member": "1, (*Ge)(*Si)Si(OH)₂, bond to *Ge (a back bond)", "note": "Its own record lists a doubt.", "r²SCAN+rVV10": -0.51, "HSE06-D3(BJ)": -0.47, "rev-vdW-DF2": -0.47, "RPBE": -0.2, "ωB97M-V on a cluster": -0.46}, {"member": "1, (*Ge)(*Si)Si(OH)₂, bond to *Si (a back bond)", "note": "Its own record lists a doubt.", "r²SCAN+rVV10": -0.5, "CCSD(T) on a cluster": -0.43, "HSE06-D3(BJ)": -0.46, "rev-vdW-DF2": -0.47, "RPBE": -0.2, "ωB97M-V on a cluster": -0.44}, {"member": "2, (*Si)Si(OH)₃, bond to *Si (a back bond)", "note": "Its own record lists a doubt. Earlier steps left its group in a pit, and the value includes the relief of any strain there.", "r²SCAN+rVV10": -0.49, "CCSD(T) on a cluster": -0.41, "HSE06-D3(BJ)": -0.43, "rev-vdW-DF2": -0.44, "RPBE": -0.16, "ωB97M-V on a cluster": -0.43}], "agreement": {"margin": 0.03, "all methods but RPBE and ωB97M-V on a cluster and CCSD(T) on a cluster": {"on_each_member's_sign": {"agree": 6, "disagree": 0}, "on_each_pair's_order": {"agree": 3, "disagree": 0, "too_close_to_tell": 12}}, "all methods": {"on_each_member's_sign": {"agree": 6, "disagree": 0}, "on_each_pair's_order": {"agree": 0, "disagree": 1, "too_close_to_tell": 14}}, "HSE06-D3(BJ) against r²SCAN+rVV10": {"on_each_member's_sign": {"agree": 6, "disagree": 0}, "on_each_pair's_order": {"agree": 3, "disagree": 0, "too_close_to_tell": 12}, "mean_difference": 0.0417, "mean_absolute_difference_as_percent_of_the_mean_size": 8.1, "mean_absolute_difference_in_changes_between_members_as_percent_of_their_mean_size": null}, "rev-vdW-DF2 against r²SCAN+rVV10": {"on_each_member's_sign": {"agree": 6, "disagree": 0}, "on_each_pair's_order": {"agree": 3, "disagree": 0, "too_close_to_tell": 12}, "mean_difference": 0.0433, "mean_absolute_difference_as_percent_of_the_mean_size": 8.4, "mean_absolute_difference_in_changes_between_members_as_percent_of_their_mean_size": null}, "RPBE against r²SCAN+rVV10": {"on_each_member's_sign": {"agree": 6, "disagree": 0}, "on_each_pair's_order": {"agree": 0, "disagree": 0, "too_close_to_tell": 15}, "mean_difference": 0.345, "mean_absolute_difference_as_percent_of_the_mean_size": 67.0, "mean_absolute_difference_in_changes_between_members_as_percent_of_their_mean_size": null}, "ωB97M-V on a cluster against r²SCAN+rVV10": {"on_each_member's_sign": {"agree": 6, "disagree": 0}, "on_each_pair's_order": {"agree": 3, "disagree": 0, "too_close_to_tell": 12}, "mean_difference": 0.0583, "mean_absolute_difference_as_percent_of_the_mean_size": 11.3, "mean_absolute_difference_in_changes_between_members_as_percent_of_their_mean_size": null}, "CCSD(T) on a cluster against r²SCAN+rVV10": {"on_each_member's_sign": {"agree": 2, "disagree": 0}, "on_each_pair's_order": {"agree": 0, "disagree": 0, "too_close_to_tell": 1}, "mean_difference": 0.075, "mean_absolute_difference_as_percent_of_the_mean_size": 15.2, "mean_absolute_difference_in_changes_between_members_as_percent_of_their_mean_size": null}}}, {"quantity": "the reaction energy, in eV", "methods_and_checks": ["Plane-wave PAW DFT on slabs in VASP 6.6.1, with no zero-point terms. A learned potential proposed the structures, r²SCAN+rVV10 converged them, and any other method is a single point on those. Where 17 saddles from the same search were set against experiments, mostly for small molecules on silicon and metals, r²SCAN+rVV10's energy from the gas was off by 0.38 eV on average (70% of their mean size), and too low in 16. Against seven measured activation energies of eliminations from silanes, halodisilanes and germanes in the gas, r²SCAN+rVV10 with zero-point terms was off by 0.18 eV on average (8%), and missed our mark on the changes between like reactions (0.28 eV off, or about 100% of their mean size). On those molecules ωB97M-V (7%) and CCSD(T) (5%) met our marks. The highest step of one atom's removal didn't predict the measured activation energies of eight whole etches of Si and SiO₂, and missed our mark. Three of those, all by halogens or their atoms, had a stage for which no path to a stable product was found, and the other five were off by 0.8 eV on average (about 80%). These checks, and any counts of repeated searches, are from calculations in our DFT code, another code. The quickest 26 of 28 steps that were searched afresh in both codes had the same sort of outcome, though in one a search found only a part of the path. Their r²SCAN+rVV10 barriers and other energies differed by a mean 0.018 eV (under 2%), and by at most 0.05 eV but for two reaction energies (0.13 and 0.28 eV), whose searches probably found different products. The other 2 weren't compared. RPBE has no dispersion term, so can put a state that dispersion binds, as it does a large adsorbed molecule, far too high. The methods' agreement is therefore also counted without it. A value “on a cluster” is a hybrid's on the slab, corrected to the named method on a cluster that is cut from it, and so isn't independent of that hybrid's."], "members": [{"member": "0, (*Ge)(*GeH)(*Si)Si(OH), bond to *Ge (a back bond)", "note": "Its own record lists a doubt. It's to the lowest product found. The path's own is -0.22 eV in r²SCAN+rVV10.", "r²SCAN+rVV10": -0.27, "HSE06-D3(BJ)": -0.1, "rev-vdW-DF2": -0.14, "RPBE": 0.33}, {"member": "0, (*Ge)(*GeH)(*Si)Si(OH), bond to *GeH (a dimer bond)", "note": "Its own record lists a doubt.", "r²SCAN+rVV10": -1.06, "HSE06-D3(BJ)": -0.94, "rev-vdW-DF2": -0.92, "RPBE": -0.37, "ωB97M-V on a cluster": -1.12}, {"member": "0, (*Ge)(*GeH)(*Si)Si(OH), bond to *Si (a back bond)", "note": "Its own record lists a doubt. It's to the lowest product found. The path's own is -0.52 eV in r²SCAN+rVV10.", "r²SCAN+rVV10": -0.58, "HSE06-D3(BJ)": -0.38, "rev-vdW-DF2": -0.48, "RPBE": -0.03}, {"member": "1, (*Ge)(*Si)Si(OH)₂, bond to *Ge (a back bond)", "note": "Its own record lists a doubt.", "r²SCAN+rVV10": -0.69, "HSE06-D3(BJ)": -0.53, "rev-vdW-DF2": -0.52, "RPBE": -0.06, "ωB97M-V on a cluster": -0.72}, {"member": "1, (*Ge)(*Si)Si(OH)₂, bond to *Si (a back bond)", "note": "Its own record lists a doubt.", "r²SCAN+rVV10": -0.96, "CCSD(T) on a cluster": -0.94, "HSE06-D3(BJ)": -0.79, "rev-vdW-DF2": -0.82, "RPBE": -0.41, "ωB97M-V on a cluster": -1.02}, {"member": "2, (*Si)Si(OH)₃, bond to *Si (a back bond)", "note": "Its own record lists a doubt. Earlier steps left its group in a pit, and the value includes the relief of any strain there.", "r²SCAN+rVV10": -1.14, "CCSD(T) on a cluster": -1.14, "HSE06-D3(BJ)": -0.93, "rev-vdW-DF2": -0.98, "RPBE": -1.7, "ωB97M-V on a cluster": -1.14}], "agreement": {"margin": 0.03, "all methods but RPBE and ωB97M-V on a cluster and CCSD(T) on a cluster": {"on_each_member's_sign": {"agree": 6, "disagree": 0}, "on_each_pair's_order": {"agree": 14, "disagree": 0, "too_close_to_tell": 1}}, "all methods": {"on_each_member's_sign": {"agree": 4, "disagree": 1, "too_close_to_tell": 1}, "on_each_pair's_order": {"agree": 12, "disagree": 1, "too_close_to_tell": 2}}, "HSE06-D3(BJ) against r²SCAN+rVV10": {"on_each_member's_sign": {"agree": 6, "disagree": 0}, "on_each_pair's_order": {"agree": 14, "disagree": 0, "too_close_to_tell": 1}, "mean_difference": 0.172, "mean_absolute_difference_as_percent_of_the_mean_size": 21.9, "mean_absolute_difference_in_changes_between_members_as_percent_of_their_mean_size": 9.4}, "rev-vdW-DF2 against r²SCAN+rVV10": {"on_each_member's_sign": {"agree": 6, "disagree": 0}, "on_each_pair's_order": {"agree": 15, "disagree": 0}, "mean_difference": 0.14, "mean_absolute_difference_as_percent_of_the_mean_size": 17.9, "mean_absolute_difference_in_changes_between_members_as_percent_of_their_mean_size": 7.3}, "RPBE against r²SCAN+rVV10": {"on_each_member's_sign": {"agree": 4, "disagree": 1, "too_close_to_tell": 1}, "on_each_pair's_order": {"agree": 13, "disagree": 1, "too_close_to_tell": 1}, "mean_difference": 0.41, "mean_absolute_difference_as_percent_of_the_mean_size": 76.2, "mean_absolute_difference_in_changes_between_members_as_percent_of_their_mean_size": 107.9}, "ωB97M-V on a cluster against r²SCAN+rVV10": {"on_each_member's_sign": {"agree": 4, "disagree": 0}, "on_each_pair's_order": {"agree": 5, "disagree": 0, "too_close_to_tell": 1}, "mean_difference": -0.0375, "mean_absolute_difference_as_percent_of_the_mean_size": 3.9, "mean_absolute_difference_in_changes_between_members_as_percent_of_their_mean_size": 14.5}, "CCSD(T) on a cluster against r²SCAN+rVV10": {"on_each_member's_sign": {"agree": 2, "disagree": 0}, "on_each_pair's_order": {"agree": 1, "disagree": 0}, "mean_difference": 0.01, "mean_absolute_difference_as_percent_of_the_mean_size": 1.0, "mean_absolute_difference_in_changes_between_members_as_percent_of_their_mean_size": 11.1}}}]}